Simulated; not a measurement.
{"material": "amorphous SiO₂/largely crystalline HfO₂ with an oxide layer of C, at 3.6×10¹⁴ cations/cm²", "family": "thinner and thicker dipole layers between amorphous silica and largely crystalline hafnia", "design": {"dopant": "C", "codopant": null, "share": 50, "cations": 4}, "added_cations_1e14_per_cm2": {"C": 3.63}, "method": "Learned potentials made this structure. NEP89 quenched the two films, and PET-MAD relaxed them, and then, with every mass set to 25 u, melted the middle of the stack at 5000 K, held it at 3200 K for 4.5 ps, cooled it to 1400 K in 9 ps and then to 100 K, and relaxed it. r²SCAN at 500 eV (PAW, Γ point, dipole correction) then relaxed it for up to 12 steps, towards 0.12 eV/Å. Atoms tagged 0 stayed where the potentials put them, and those tagged 2 moved as one body. The undoped stacks' and crystalline oxides' values were calculated beforehand in the DFT code, with the same PAW files. A threshold shift is the vacuum step of a blank, which is the same stack with a layer of HfO₂, less this stack's. In trials with C alone, at eight cations a cell, no chain of bonds joined the silica to the hafnia in 12 of 16 cells. The shift of such a cell is that of two separate faces with the oxide between them, and not of a bonded gate stack. About half of the carbon was free CO₂. The blank's layer has as many cations as this one. What HSE06 adds to the blank is taken from a blank with eight. No cell was tested for whether bonds still join the silica to the hafnia.", "check_against_measurements": "At this dose the method failed its check. With La, Al and Y, mean shifts from the blank were 0.165 V off, where predicting no shift gives 0.166, though the three came out in the measured order. From the stack with no layer, which wasn't the check's zero, they were 0.05 V off. The measured values were interpolated or scaled from other doses, and the other elements and quantities are unchecked at this one. No measured shift was compared for C.", "limits": "There is no silicon channel, gate metal or fixed charge, and the layer was put at the interface by hand. The potentials have no explicit long-range electrostatics. PET-MAD's energies favour large dipoles more than r²SCAN's do, so it probably exaggerates differences between layers. The slab's free faces can set its gap. The melt's height is fixed by an assumed volume for each oxide, which the added thickness mostly repeats.", "note": "This is one small glass. Its step scatters from glass to glass by 0.6 to 1.2 V, depending on the layer, so only the mean of many is a prediction. A state's shares are as the DFT code divides it among the atoms, and another division would give other shares.", "zero_of_the_shifts": "The blank only adds HfO₂ to HfO₂, which should shift nothing, yet its vacuum step lies 0.21 ± 0.05 V from that of the stack with no layer, for an unknown cause. So the zero of these shifts is unsure by about that much, and those from the blank were mostly more negative than the measured ones.", "r2SCAN": {"vacuum_step_hafnia_less_silica_eV": 0.03, "slab_gap_eV": 1.828, "highest_filled_state_shares": {"O": 0.95, "Si": 0.0, "Hf": 0.02, "C": 0.03}, "lowest_empty_state_shares": {"O": 0.42, "Si": 0.56, "Hf": 0.0, "C": 0.02}, "threshold_shift_V": -1.601, "largest_force_left_eV_per_angstrom": 1.336, "dopants": {"C": {"effective_coordination_number": 2.51, "oxygen_bond_angstrom": 1.244, "share_of_its_oxygens_on_Si": 0.18, "share_of_its_oxygens_on_Hf": 0.36}}, "Si_O_Si_bridges": 43, "oxygens_on_one_Si": 9, "O_O_bonds": 0}, "structure_from_the_learned_potentials": {"cell_angstrom": [10.5, 10.5, 28.0], "elements": "O O O O O Si Si O O O O O O O Si O O Si O O O Si Si Si Si O O Si O O O Si O Si O O O O O O O Si O O O Si O Si O O Si Si O O Si O Si O O Si Si O O O Si O Si O O Si O Si Hf Hf Hf Hf Hf O O O O Hf O O Hf O Hf Hf Hf O O O O Hf O Hf O O O O O O O O O O O O O O O Hf Hf O Hf O Hf O O O Hf O Hf O O O O Hf O Hf O Hf Hf Hf O O O O O O O O O Hf O O C O O C O C C O O O", "tags": "111011110011111000011110100010110000011011011000010000010010110001100001212121212122212122111222111222212211211212212212111122111111212212212211111111111111", "positions_angstrom": [[5.486, 6.683, 15.912], [2.452, 7.582, 10.288], [2.431, 4.922, 9.831], [6.349, 4.383, 5.604], [7.014, 8.922, 9.224], [6.976, 7.305, 16.033], [3.064, 6.136, 10.735], [4.693, 6.299, 10.762], [3.03, 7.819, 5.957], [0.044, 4.913, 8.335], [10.138, 0.319, 9.769], [7.544, 2.483, 12.512], [2.585, 10.214, 10.247], [7.474, 8.238, 14.807], [3.885, 2.689, 13.083], [4.617, 9.996, 6.125], [5.6, 1.878, 5.611], [1.66, 4.864, 8.391], [2.139, 3.711, 7.359], [2.775, 5.687, 12.269], [7.238, 7.37, 11.362], [6.514, 3.246, 11.526], [2.496, 8.894, 9.32], [7.954, 4.515, 5.869], [6.284, 6.137, 10.675], [3.749, 8.804, 8.305], [10.024, 2.492, 7.29], [2.183, 3.877, 5.738], [6.35, 2.652, 10.0], [4.959, 3.397, 7.684], [3.231, 1.499, 12.16], [8.917, 1.805, 13.221], [3.728, 3.622, 5.308], [8.817, 10.15, 6.005], [9.662, 0.844, 5.273], [1.021, 2.878, 5.143], [1.15, 9.013, 8.303], [5.033, 3.37, 12.15], [6.606, 6.374, 9.093], [2.187, 6.271, 7.796], [1.453, 10.454, 15.392], [2.78, 1.3, 10.62], [5.723, 0.973, 8.083], [6.942, 4.819, 11.276], [9.492, 8.41, 9.861], [6.803, 7.678, 8.155], [1.872, 5.429, 5.329], [10.202, 9.527, 8.787], [5.679, 7.827, 6.986], [7.551, 3.562, 16.603], [5.149, 3.364, 6.056], [10.038, 2.383, 5.662], [9.385, 9.998, 7.506], [8.171, 4.303, 7.484], [5.798, 0.552, 6.501], [3.852, 1.96, 9.615], [9.48, 3.697, 8.232], [8.848, 3.365, 5.122], [9.965, 1.815, 11.979], [4.233, 8.568, 6.791], [7.995, 8.294, 10.338], [9.404, 2.952, 9.676], [7.244, 10.468, 6.121], [8.555, 5.945, 5.352], [9.135, 7.288, 6.071], [1.406, 2.109, 10.283], [5.23, 2.293, 8.876], [8.223, 7.359, 7.43], [0.26, 7.228, 6.249], [1.817, 6.752, 6.284], [8.934, 8.699, 5.27], [10.322, 1.806, 10.429], [0.848, 1.277, 22.441], [6.415, 7.975, 19.111], [3.442, 3.027, 21.357], [4.416, 5.864, 17.384], [8.69, 6.527, 21.333], [4.876, 4.025, 16.975], [2.326, 4.776, 21.061], [0.738, 7.044, 18.526], [7.571, 4.778, 21.049], [7.977, 5.025, 18.127], [4.813, 3.031, 22.83], [7.255, 10.021, 22.867], [6.107, 1.275, 22.453], [6.043, 10.005, 19.088], [3.443, 6.529, 21.354], [5.808, 2.642, 16.053], [8.688, 10.027, 21.332], [1.999, 3.024, 22.878], [2.781, 0.77, 17.053], [5.632, 1.431, 17.622], [6.122, 5.972, 18.616], [6.108, 4.777, 22.45], [10.057, 3.026, 22.808], [0.852, 4.774, 22.443], [0.311, 1.776, 17.575], [8.332, 1.008, 16.925], [2.578, 9.085, 16.814], [4.852, 1.283, 20.871], [4.853, 8.277, 20.87], [7.256, 6.527, 22.864], [1.998, 6.527, 22.87], [0.848, 9.683, 18.869], [7.572, 8.276, 21.046], [10.099, 1.28, 20.852], [2.232, 3.104, 19.16], [10.012, 4.45, 17.702], [10.1, 8.281, 20.853], [7.046, 8.459, 17.263], [5.375, 10.165, 13.446], [6.109, 8.274, 22.448], [9.759, 8.49, 18.403], [7.256, 3.028, 22.866], [0.851, 8.278, 22.441], [1.167, 7.548, 13.768], [3.441, 10.03, 21.353], [4.812, 10.03, 22.825], [9.669, 9.009, 16.55], [1.997, 10.028, 22.874], [1.634, 1.198, 18.82], [8.466, 6.86, 19.173], [7.391, 1.093, 18.722], [4.524, 2.401, 14.508], [10.058, 6.528, 22.808], [4.812, 6.528, 22.83], [9.393, 2.619, 14.548], [2.378, 8.25, 18.733], [2.469, 5.316, 17.032], [4.591, 10.104, 17.612], [2.632, 3.747, 13.34], [1.418, 4.971, 18.565], [8.689, 3.028, 21.333], [9.447, 2.726, 16.542], [2.324, 1.279, 21.058], [10.1, 4.775, 20.855], [8.601, 9.991, 19.254], [2.327, 8.281, 21.06], [4.85, 4.782, 20.87], [3.113, 6.353, 19.255], [10.056, 10.033, 22.807], [7.571, 1.276, 21.055], [6.526, 0.632, 15.143], [8.315, 9.923, 15.422], [8.82, 0.258, 13.697], [8.026, 6.165, 16.504], [0.178, 7.521, 13.176], [0.775, 4.681, 12.509], [8.1, 2.974, 19.148], [1.957, 4.675, 12.683], [4.777, 9.864, 15.591], [5.513, 10.359, 14.627], [2.169, 10.26, 16.318], [9.68, 7.52, 12.578], [3.265, 10.139, 19.267], [4.515, 8.082, 18.122]]}, "structure_after_r2SCAN": {"cell_angstrom": [10.5, 10.5, 28.0], "elements": "O O O O O Si Si O O O O O O O Si O O Si O O O Si Si Si Si O O Si O O O Si O Si O O O O O O O Si O O O Si O Si O O Si Si O O Si O Si O O Si Si O O O Si O Si O O Si O Si Hf Hf Hf Hf Hf O O O O Hf O O Hf O Hf Hf Hf O O O O Hf O Hf O O O O O O O O O O O O O O O Hf Hf O Hf O Hf O O O Hf O Hf O O O O Hf O Hf O Hf Hf Hf O O O O O O O O O Hf O O C O O C O C C O O O", "tags": "111011110011111000011110100010110000011011011000010000010010110001100001212121212122212122111222111222212211211212212212111122111111212212212211111111111111", "positions_angstrom": [[4.013, 6.371, 15.289], [2.37, 7.595, 10.233], [2.455, 4.928, 9.817], [6.349, 4.383, 5.604], [7.076, 8.867, 9.271], [5.453, 7.118, 15.375], [3.009, 6.198, 10.732], [4.613, 6.419, 10.821], [3.03, 7.819, 5.957], [0.044, 4.913, 8.335], [9.956, 0.259, 9.799], [7.019, 2.438, 12.464], [2.439, 10.212, 10.195], [6.062, 7.996, 14.156], [3.314, 2.917, 12.789], [4.617, 9.996, 6.125], [5.6, 1.878, 5.611], [1.66, 4.864, 8.391], [2.139, 3.711, 7.359], [2.503, 5.803, 12.213], [7.275, 7.259, 11.279], [6.078, 3.311, 11.528], [2.471, 8.893, 9.291], [7.954, 4.515, 5.869], [6.186, 6.152, 10.621], [3.749, 8.804, 8.305], [10.024, 2.492, 7.29], [2.183, 3.877, 5.738], [5.929, 2.606, 10.073], [4.959, 3.397, 7.684], [3.044, 1.624, 11.893], [8.32, 1.616, 13.067], [3.728, 3.622, 5.308], [8.817, 10.15, 6.005], [9.662, 0.844, 5.273], [1.021, 2.878, 5.143], [1.15, 9.013, 8.303], [4.608, 3.642, 12.128], [6.455, 6.354, 9.023], [2.187, 6.271, 7.796], [0.067, 10.126, 14.798], [2.54, 1.311, 10.421], [5.723, 0.973, 8.083], [6.716, 4.772, 11.202], [9.538, 8.29, 9.715], [6.803, 7.678, 8.155], [1.872, 5.429, 5.329], [10.202, 9.527, 8.787], [5.679, 7.827, 6.986], [6.556, 3.386, 15.776], [5.149, 3.364, 6.056], [10.038, 2.383, 5.662], [9.385, 9.998, 7.506], [8.171, 4.303, 7.484], [5.798, 0.552, 6.501], [3.536, 1.88, 9.293], [9.48, 3.697, 8.232], [8.848, 3.365, 5.122], [9.475, 1.674, 11.903], [4.233, 8.568, 6.791], [8.098, 8.257, 10.382], [9.232, 2.941, 9.636], [7.244, 10.468, 6.121], [8.555, 5.945, 5.352], [9.135, 7.288, 6.071], [1.126, 2.077, 10.233], [5.021, 2.233, 8.821], [8.223, 7.359, 7.43], [0.26, 7.228, 6.249], [1.817, 6.752, 6.284], [8.934, 8.699, 5.27], [10.048, 1.759, 10.433], [-0.549, 0.87, 21.836], [5.138, 7.762, 18.511], [2.046, 2.621, 20.751], [3.192, 5.487, 16.892], [7.294, 6.121, 20.727], [4.291, 3.858, 16.695], [0.93, 4.369, 20.455], [-0.553, 6.65, 17.849], [6.174, 4.372, 20.443], [6.385, 4.702, 17.432], [3.417, 2.625, 22.224], [5.859, 9.615, 22.261], [4.711, 0.869, 21.847], [4.567, 9.682, 18.563], [2.047, 6.122, 20.748], [4.948, 2.267, 15.634], [7.292, 9.62, 20.726], [0.603, 2.618, 22.272], [1.381, 0.471, 16.455], [4.256, 1.093, 17.096], [4.74, 5.8, 18.217], [4.711, 4.37, 21.844], [8.661, 2.62, 22.202], [-0.544, 4.368, 21.837], [-1.232, 1.167, 17.302], [6.773, 0.822, 16.285], [1.224, 8.794, 16.216], [3.456, 0.877, 20.265], [3.456, 7.871, 20.264], [5.86, 6.121, 22.258], [0.602, 6.121, 22.264], [-0.494, 9.25, 18.346], [6.176, 7.87, 20.44], [8.703, 0.874, 20.246], [0.928, 2.69, 18.576], [8.774, 4.125, 17.243], [8.704, 7.874, 20.248], [5.377, 8.384, 16.514], [4.044, 9.733, 12.795], [4.713, 7.868, 21.842], [8.449, 8.045, 17.84], [5.859, 2.622, 22.26], [-0.545, 7.872, 21.835], [0.667, 7.715, 13.412], [2.044, 9.624, 20.747], [3.415, 9.624, 22.219], [8.223, 8.651, 16.016], [0.601, 9.621, 22.268], [0.316, 0.776, 18.29], [7.11, 6.513, 18.537], [5.98, 0.681, 18.189], [3.582, 2.621, 14.309], [8.662, 6.122, 22.202], [3.415, 6.122, 22.224], [8.842, 2.338, 14.383], [1.06, 7.881, 18.12], [1.333, 4.796, 16.532], [3.25, 9.723, 16.932], [1.9, 3.738, 12.709], [0.157, 4.575, 18.027], [7.292, 2.621, 20.728], [8.275, 2.446, 16.253], [0.928, 0.873, 20.452], [8.704, 4.369, 20.25], [7.09, 9.46, 18.625], [0.93, 7.874, 20.454], [3.454, 4.375, 20.264], [1.778, 5.966, 18.666], [8.659, 9.626, 22.201], [6.175, 0.87, 20.449], [5.158, 0.336, 14.428], [6.953, 9.647, 14.893], [7.87, 0.104, 13.379], [6.492, 6.025, 15.975], [-0.241, 8.11, 12.837], [0.33, 5.223, 12.094], [6.734, 2.566, 18.442], [1.476, 4.911, 12.331], [3.312, 9.7, 14.909], [4.127, 10.052, 13.955], [0.796, 9.968, 15.731], [9.316, 8.515, 12.259], [1.918, 9.762, 18.645], [3.11, 7.705, 17.494]]}, "run_times": ["melt and quench of 2 cells with the learned potential PET-MAD, 64 runs (156 atoms): 2,138 to 4,787 s each on 4 vCPUs (AMD EPYC, Intel Xeon).", "r²SCAN relaxation, 121 runs (156 atoms): 128 to 679 s each on 16 vCPUs (AMD EPYC, Intel Xeon).", "HSE06 single point, 3 runs (156 atoms): 426 to 552 s each on 16 vCPUs (AMD EPYC)."]}